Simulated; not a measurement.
{"material": "amorphous SiO₂/largely crystalline HfO₂ with an oxide layer of 50% Dy and 50% P", "family": "dipole layers between amorphous silica and largely crystalline hafnia", "design": {"dopant": "Dy", "codopant": "P", "share": 50}, "added_cations_1e14_per_cm2": {"Dy": 3.63, "P": 3.63}, "method": "Learned potentials made this structure. NEP89 quenched the two films, and PET-MAD relaxed them, and then, with every mass set to 25 u, melted the middle of the stack at 5000 K, held it at 3200 K for 4.5 ps, cooled it to 1400 K in 9 ps and then to 100 K, and relaxed it. r²SCAN in our DFT code at 500 eV (PAW, Γ point, dipole correction) then relaxed it for up to 12 steps, towards 0.12 eV/Å. Atoms tagged 0 stayed where the potentials put them, and those tagged 2 moved as one body. The undoped stacks' and crystalline oxides' values were calculated beforehand in our DFT code, with the same PAW files. A threshold shift is the vacuum step of a blank, which is the same stack with a layer of HfO₂, less this stack's. The learned potential is poor for open 4f shells, so it melted Y in place of Dy, and only the DFT relaxation tells the two apart. There Dy is trivalent, with its 4f electrons held in the core, so their levels are left out of the gap. In trials with P alone, no chain of bonds joined the silica to the hafnia in 3 of 16 cells. The shift of such a cell is that of two separate faces with the oxide between them, and not of a bonded gate stack.", "check_against_measurements": "This method missed its check: for six elements, differences between mean shifts were 0.32 V off, where 0.25 was allowed and predicting no change gives 0.44. That supports a large change's direction, and not its size. The other quantities are unchecked. Measured with Dy alone, in other stacks: about −0.25 V from a 1 nm cap, of which an unknown share reached the interface (Van Elshocht et al., Journal of Vacuum Science and Technology B 27, 209, 2009). No measured shift was compared for P.", "limits": "There is no silicon channel, gate metal or fixed charge, and the layer was put at the interface by hand. The potentials have no explicit long-range electrostatics. PET-MAD's energies favour large dipoles more than r²SCAN's do, so it probably exaggerates differences between layers. The slab's free faces can set its gap. The melt's height is fixed by an assumed volume for each oxide, which the added thickness mostly repeats.", "note": "This is one small glass. Its step scatters from glass to glass by 0.6 to 1.2 V, depending on the layer, so only the mean of many is a prediction. A state's shares are as our DFT code divides it among the atoms, and another division would give other shares.", "caution": "Some of these results are doubtful; see the notes after them.", "zero_of_the_shifts": "The blank only adds HfO₂ to HfO₂, which should shift nothing, yet its vacuum step lies 0.26 ± 0.05 V from that of the stack with no layer, for an unknown cause. So the zero of these shifts is unsure by about that much, and those from the blank were mostly more negative than the measured ones. This layer's mean shift is negative from the blank and positive from the stack with no layer, so the calculation doesn't show which way it moves a threshold.", "threshold_shift_of_all_cells_V": {"mean": -0.204, "standard_error": 0.08, "cells": 128, "mean_from_the_stack_with_no_layer": 0.061}, "r2SCAN": {"vacuum_step_hafnia_less_silica_eV": -1.3, "slab_gap_eV": 4.271, "highest_filled_state_shares": {"O": 0.95, "Si": 0.0, "Hf": 0.03, "Dy": 0.01, "P": 0.01}, "lowest_empty_state_shares": {"O": 0.4, "Si": 0.0, "Hf": 0.6, "Dy": 0.0, "P": 0.0}, "threshold_shift_V": -0.396, "largest_force_left_eV_per_angstrom": 0.176, "dopants": {"Dy": {"effective_coordination_number": 5.35, "oxygen_bond_angstrom": 2.255, "share_of_its_oxygens_on_Si": 0.29, "share_of_its_oxygens_on_Hf": 0.38}, "P": {"effective_coordination_number": 3.95, "oxygen_bond_angstrom": 1.543, "share_of_its_oxygens_on_Si": 0.12, "share_of_its_oxygens_on_Hf": 0.38}}, "Si_O_Si_bridges": 45, "oxygens_on_one_Si": 6, "O_O_bonds": 0}, "structure_from_the_learned_potentials": {"cell_angstrom": [10.5, 10.5, 30.0], "elements": "O O O O O Si Si O O O O O O O Si O O Si O O O Si Si Si Si O O Si O O O Si O Si O O O O O O O Si O O O Si O Si O O Si Si O O Si O Si O O Si Si O O O Si O Si O O Si O Si O O O O Hf Hf O Hf Hf O O O O O O O O Hf O O Hf Hf O Hf O Hf Hf O O O Hf O Hf Hf O Hf O Hf O O O O Hf O Hf Hf O Hf O Hf O Hf O O O O O O O O O O O O O O O Hf Hf Hf O O O Dy O O Dy O O Dy P O P O O O Dy O P O O O P O O O", "tags": "000100001100000111100001011101001111100100100110101111101101001110011110211212212211111222212122211111211222112122121222111211122212112221212112111111111111111111111111", "positions_angstrom": [[8.595, 2.858, 5.5], [7.49, 2.323, 7.81], [4.572, 2.184, 8.094], [3.047, 7.049, 12.868], [8.938, 7.068, 8.751], [7.246, 3.088, 6.401], [4.482, 1.883, 6.505], [7.182, 4.684, 6.683], [7.856, 4.034, 12.689], [3.97, 0.39, 9.982], [0.291, 10.341, 8.164], [3.583, 8.041, 6.048], [9.866, 8.601, 6.458], [5.073, 6.066, 6.612], [10.054, 2.414, 6.102], [10.081, 4.691, 11.848], [2.011, 4.753, 12.159], [4.319, 1.917, 9.7], [3.09, 2.755, 10.444], [5.875, 2.416, 5.821], [7.478, 7.368, 6.65], [3.532, 6.531, 6.652], [8.811, 2.454, 8.732], [4.153, 8.023, 12.343], [6.568, 6.095, 7.187], [8.624, 3.586, 9.92], [1.815, 9.397, 10.607], [5.319, 2.468, 12.281], [2.935, 6.519, 8.173], [3.549, 5.19, 10.158], [10.207, 0.818, 5.764], [3.209, 9.513, 6.636], [4.51, 3.898, 12.384], [0.558, 8.843, 11.487], [0.58, 9.416, 13.001], [3.158, 7.711, 15.677], [9.012, 1.138, 9.637], [2.65, 5.409, 5.838], [6.499, 6.269, 8.808], [5.604, 2.289, 10.666], [4.184, 0.282, 6.26], [2.167, 3.931, 6.379], [0.957, 5.543, 9.825], [8.343, 9.506, 8.277], [10.048, 2.59, 7.712], [7.635, 6.909, 9.771], [6.519, 2.164, 13.306], [9.527, 10.202, 9.174], [7.947, 5.877, 10.94], [0.786, 3.398, 5.676], [3.304, 4.117, 11.333], [5.085, 0.042, 13.467], [9.841, 9.34, 10.516], [4.107, 8.425, 10.753], [0.763, 5.647, 11.423], [2.064, 4.099, 8.014], [3.237, 9.468, 9.855], [3.909, 9.377, 13.366], [1.741, 9.798, 6.04], [8.585, 4.455, 11.314], [8.673, 8.107, 7.482], [3.147, 9.31, 8.238], [0.554, 7.208, 11.693], [5.674, 7.528, 12.598], [6.891, 8.507, 12.09], [3.262, 2.797, 5.975], [2.335, 5.307, 9.084], [7.079, 8.259, 10.48], [9.114, 2.252, 14.205], [7.68, 3.095, 14.025], [6.295, 10.006, 12.535], [0.245, 10.005, 6.574], [4.041, 2.6, 24.433], [10.488, 0.835, 18.967], [7.21, 3.553, 15.476], [1.599, 2.6, 24.494], [3.83, 0.888, 20.467], [2.749, 4.349, 24.068], [9.249, 7.849, 22.48], [9.109, 7.88, 20.35], [0.16, 6.098, 22.97], [9.29, 9.604, 24.43], [7.884, 6.137, 20.697], [8.01, 4.8, 18.526], [5.398, 4.38, 18.723], [5.26, 9.917, 20.653], [5.345, 7.825, 19.139], [9.289, 2.603, 24.432], [6.848, 2.601, 24.487], [2.748, 0.849, 24.067], [6.528, 0.851, 22.669], [5.148, 5.966, 20.825], [7.995, 4.35, 24.061], [9.074, 4.39, 20.29], [1.599, 9.597, 24.493], [0.162, 2.601, 22.964], [9.251, 0.857, 22.476], [8.903, 0.949, 20.292], [3.811, 7.673, 20.332], [10.392, 2.58, 20.866], [7.991, 2.729, 20.106], [0.206, 7.996, 18.951], [2.748, 7.848, 24.07], [9.489, 2.282, 16.728], [1.253, 2.487, 19.311], [5.41, 6.101, 22.96], [6.524, 4.351, 22.67], [7.995, 7.85, 24.062], [2.521, 0.828, 18.91], [0.978, 6.085, 18.814], [4.001, 0.851, 22.482], [10.27, 6.211, 17.172], [6.848, 6.102, 24.485], [4.041, 9.603, 24.439], [4.117, 4.111, 17.049], [4.0, 7.855, 22.483], [1.204, 9.713, 19.29], [7.998, 0.851, 24.059], [1.277, 0.85, 22.678], [0.164, 9.598, 22.963], [10.44, 6.148, 20.706], [3.986, 4.181, 20.302], [0.212, 4.236, 18.959], [5.411, 2.601, 22.961], [3.238, 0.406, 16.096], [2.572, 2.636, 20.797], [2.706, 5.99, 20.011], [1.275, 4.352, 22.682], [1.601, 6.098, 24.5], [4.044, 6.101, 24.436], [5.089, 2.489, 20.765], [6.849, 9.602, 24.488], [8.764, 7.211, 15.418], [10.466, 9.617, 20.868], [9.246, 4.357, 22.477], [3.997, 4.355, 22.48], [9.29, 6.1, 24.441], [5.021, 2.117, 16.85], [1.276, 7.845, 22.681], [6.586, 9.533, 19.065], [5.41, 9.602, 22.964], [6.59, 6.126, 19.171], [7.6, 0.724, 18.64], [6.526, 7.852, 22.671], [2.698, 9.39, 20.571], [9.199, 9.157, 14.454], [4.697, 6.302, 17.12], [3.558, 4.125, 15.236], [2.464, 5.681, 14.377], [8.269, 8.336, 12.811], [4.304, 1.302, 12.812], [1.976, 9.589, 14.804], [10.177, 6.822, 15.788], [0.451, 8.231, 15.704], [9.455, 1.383, 15.507], [2.892, 7.973, 18.211], [7.787, 7.858, 18.748], [5.253, 10.227, 17.513], [7.48, 2.826, 17.62], [0.372, 5.905, 14.772], [4.706, 0.639, 16.415], [2.874, 3.614, 18.502], [5.465, 0.275, 15.059], [8.325, 0.34, 15.593], [3.349, 7.049, 17.039], [2.37, 5.816, 17.105], [7.955, 9.607, 20.61], [0.249, 0.594, 15.204]]}, "structure_after_r2SCAN": {"cell_angstrom": [10.5, 10.5, 30.0], "elements": "O O O O O Si Si O O O O O O O Si O O Si O O O Si Si Si Si O O Si O O O Si O Si O O O O O O O Si O O O Si O Si O O Si Si O O Si O Si O O Si Si O O O Si O Si O O Si O Si O O O O Hf Hf O Hf Hf O O O O O O O O Hf O O Hf Hf O Hf O Hf Hf O O O Hf O Hf Hf O Hf O Hf O O O O Hf O Hf Hf O Hf O Hf O Hf O O O O O O O O O O O O O O O Hf Hf Hf O O O Dy O O Dy O O Dy P O P O O O Dy O P O O O P O O O", "tags": "000100001100000111100001011101001111100100100110101111101101001110011110211212212211111222212122211111211222112122121222111211122212112221212112111111111111111111111111", "positions_angstrom": [[8.595, 2.858, 5.5], [7.49, 2.323, 7.81], [4.572, 2.184, 8.094], [3.26, 6.78, 12.578], [8.938, 7.068, 8.751], [7.246, 3.088, 6.401], [4.482, 1.883, 6.505], [7.182, 4.684, 6.683], [7.8, 4.059, 12.673], [4.037, 0.312, 10.001], [0.291, 10.341, 8.164], [3.583, 8.041, 6.048], [9.866, 8.601, 6.458], [5.073, 6.066, 6.612], [10.054, 2.414, 6.102], [10.061, 4.625, 11.851], [1.994, 4.6, 12.103], [4.335, 1.844, 9.681], [3.077, 2.646, 10.408], [5.875, 2.416, 5.821], [7.478, 7.368, 6.65], [3.532, 6.531, 6.652], [8.811, 2.454, 8.732], [4.303, 7.846, 12.122], [6.568, 6.095, 7.187], [8.601, 3.59, 9.908], [1.926, 9.234, 10.599], [5.295, 2.402, 12.265], [2.935, 6.519, 8.173], [3.568, 5.1, 10.112], [10.207, 0.818, 5.764], [3.209, 9.513, 6.636], [4.478, 3.829, 12.336], [0.622, 8.755, 11.429], [0.706, 9.316, 12.94], [3.667, 7.616, 15.233], [9.01, 1.136, 9.64], [2.65, 5.409, 5.838], [6.499, 6.269, 8.808], [5.602, 2.244, 10.658], [4.184, 0.282, 6.26], [2.167, 3.931, 6.379], [0.967, 5.505, 9.848], [8.343, 9.506, 8.277], [10.048, 2.59, 7.712], [7.658, 6.88, 9.749], [6.523, 2.123, 13.258], [9.527, 10.202, 9.174], [7.967, 5.883, 10.943], [0.786, 3.398, 5.676], [3.284, 4.017, 11.258], [5.147, -0.124, 13.224], [9.917, 9.335, 10.492], [4.256, 8.273, 10.548], [0.761, 5.57, 11.452], [2.064, 4.099, 8.014], [3.323, 9.384, 9.826], [3.959, 9.236, 13.06], [1.741, 9.798, 6.04], [8.568, 4.445, 11.304], [8.673, 8.107, 7.482], [3.147, 9.31, 8.238], [0.534, 7.137, 11.68], [5.84, 7.498, 12.489], [6.999, 8.539, 11.971], [3.262, 2.797, 5.975], [2.335, 5.307, 9.084], [7.193, 8.275, 10.388], [9.096, 2.285, 14.125], [7.649, 3.078, 13.963], [6.295, 10.019, 12.164], [0.245, 10.005, 6.574], [4.916, 2.159, 23.925], [11.352, 0.403, 18.398], [7.053, 3.548, 15.399], [2.475, 2.158, 23.985], [4.702, 0.469, 19.963], [3.624, 3.907, 23.56], [10.124, 7.407, 21.971], [9.98, 7.441, 19.882], [1.036, 5.657, 22.461], [10.165, 9.162, 23.921], [8.756, 5.72, 20.281], [8.796, 4.292, 18.196], [6.217, 4.039, 18.226], [6.08, 9.386, 20.197], [6.172, 7.344, 18.564], [10.164, 2.162, 23.923], [7.723, 2.159, 23.978], [3.623, 0.407, 23.558], [7.404, 0.41, 22.16], [5.991, 5.561, 20.334], [8.87, 3.909, 23.552], [9.942, 3.919, 19.834], [2.474, 9.156, 23.984], [1.037, 2.159, 22.455], [10.127, 0.416, 21.967], [9.815, 0.449, 19.809], [4.669, 7.292, 19.819], [11.282, 2.119, 20.344], [8.827, 2.234, 19.776], [1.092, 7.558, 18.55], [3.623, 7.406, 23.561], [9.724, 2.181, 16.537], [2.143, 2.089, 18.769], [6.286, 5.66, 22.451], [7.4, 3.91, 22.161], [8.871, 7.408, 23.553], [3.383, 0.43, 18.456], [1.755, 5.626, 18.336], [4.876, 0.41, 21.973], [10.744, 5.875, 16.889], [7.724, 5.66, 23.976], [4.917, 9.162, 23.93], [5.09, 3.724, 16.366], [4.875, 7.413, 21.974], [2.094, 9.281, 18.786], [8.873, 0.41, 23.55], [2.152, 0.408, 22.169], [1.039, 9.157, 22.454], [11.282, 5.669, 20.241], [4.789, 3.806, 19.736], [1.015, 3.783, 18.447], [6.286, 2.159, 22.452], [3.681, -0.012, 15.92], [3.45, 2.237, 20.266], [3.543, 5.629, 19.48], [2.15, 3.91, 22.174], [2.476, 5.657, 23.991], [4.919, 5.66, 23.927], [5.968, 2.057, 20.147], [7.724, 9.16, 23.979], [9.165, 7.018, 15.268], [11.304, 9.242, 20.353], [10.121, 3.915, 21.968], [4.872, 3.913, 21.971], [10.165, 5.658, 23.932], [5.564, 1.634, 16.558], [2.152, 7.404, 22.172], [7.408, 9.044, 18.647], [6.285, 9.16, 22.455], [7.472, 5.707, 18.774], [8.368, 0.251, 18.285], [7.402, 7.41, 22.162], [3.533, 9.0, 20.123], [9.446, 9.036, 14.414], [5.202, 5.981, 16.451], [3.877, 3.708, 14.94], [2.854, 5.422, 14.184], [8.334, 8.47, 12.782], [4.32, 1.212, 12.822], [2.225, 9.435, 14.593], [10.599, 6.639, 15.591], [0.822, 8.087, 15.613], [9.611, 1.322, 15.305], [3.717, 7.758, 17.775], [8.645, 7.419, 18.3], [5.846, 9.795, 17.217], [7.847, 2.358, 17.719], [0.777, 5.853, 14.464], [5.178, 0.182, 16.168], [3.723, 3.343, 17.949], [5.789, -0.164, 14.743], [8.502, 0.26, 15.426], [3.946, 6.855, 16.524], [2.813, 5.775, 16.561], [8.794, 9.13, 20.168], [0.388, 0.564, 14.905]]}, "notes_on_the_results": {"known_limit": "Where our DFT code holds a lanthanide's 4f shell in the core, it uses pslibrary's PAW files with an added f projector. That projector was set by agreement with VASP, so a repeat in VASP isn't wholly independent. "}, "run_times": ["melt and quench of 2 cells with the learned potential PET-MAD, 64 runs (168 atoms): 2,572 to 6,268 s each on 4 vCPUs (AMD EPYC, Intel Xeon).", "r²SCAN relaxation in our DFT code, 128 runs (168 atoms): 143 to 1,090 s each on 16 vCPUs (AMD EPYC, Intel Xeon).", "HSE06 single point in our DFT code, 4 runs (168 atoms): 658 to 1,428 s each on 16 vCPUs (AMD EPYC, Intel Xeon)."]}